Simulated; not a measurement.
{"formula": "MgZnO2", "space_group": "Pmc2_1", "property": "a dopant's or impurity's charge states, levels and formation energy", "of": {"defect": "Cr on Zn's site"}, "series": ["Guests on Zn's site in MgZnO2 (Pmc2_1)", "Cr on Zn's site in different crystals"], "results": {"r²SCAN": {"method": {"name": "r²SCAN supercell at one k-point, searched from several starting structures in PBEsol, corrected for its size, and set against HSE06's band edges, with the energies of the states that are stable or nearly so from a larger supercell of 160 atoms", "program": "VASP 6.6.1 for the supercells and the alignment of the band edges, and our DFT code for the host's permittivities, gap in HSE06 and competing phases, with our own scripts for the search, the relaxations and the size correction", "known_error": "As it's run here, against 45 measured levels of 3d metals on a site (19 in Si or Ge), this method was 0.21 eV off on average, or 17% of the gap (101% at worst), and mostly too high, where guessing mid-gap is 24% off. Any that it didn't find in the gap (8) count as at its edge. That missed our pass mark, since it often mistook the change from one guest to another. As it's run here, 30 levels of 3d metals were 0.19 eV from measured ones on average, or 22% of their mean depth, and mostly too high. Any that it didn't find in the gap (1) count as at its edge. The tests of the method as it's run here weren't blind: the calculation, and our rules for which values count, were refined after results on those cases had been seen, though nothing was fitted to them. With earlier builds and no larger supercell, a blind test passed our mark on 28 levels of Ti to Cu, nearly all in tetrahedral semiconductors, whose depths were 0.18 eV from measured ones on average (21% of the mean depth), though both in gaps of over 3.5 eV were 0.8 eV too high. Formation energies were checked only for 8 interstitial 3d metals in Si, and were 0.43 eV (16%) from measured ones on average, and mostly too low.", "formation_energies": "They are VASP's, all lowered by 0.09 eV, which is our DFT code's difference from it on single points at a charge of +2, each with its own elements. That is because VASP's PAW files here are lighter. At a charge of 0 the shifted energy still lies about 0.11 eV below our DFT code's."}, "values": {"host_band_gap_in_HSE06_eV": 3.87, "stable_charges": [2, 1, 0], "further_charges_may_be_stable": true, "transition_levels": [{"charges": "+2/+1", "above_valence_band_eV": 1.97, "below_conduction_band_eV": 1.9}, {"charges": "+1/0", "above_valence_band_eV": 3.54, "below_conduction_band_eV": 0.32}], "formation_energy_with_fermi_level_at_valence_band_top_eV": {"+3": -3.11, "+2": -3.26, "+1": -1.29, "0": 2.25, "-1": 7.08}, "formation_energy_with_fermi_level_in_mid_gap_eV": 0.6, "growth_for_these_energies": {"favours_the_defect": "most", "chemical_potentials_from_elements_at_0_K_eV": {"Cr": -1.46, "Zn": 0.0}, "in_equilibrium_with": ["the phases into which the crystal would decompose, in its place", "elemental Zn", "solid ZnO from the Materials Project", "solid ZnCr₂O₄ from the Materials Project"]}, "unpaired_electrons": {"+2": 2, "+1": 3, "0": 4}, "capture_of_a_carrier": {"charge_before": 1, "captures": "hole", "zero_phonon_line_eV": 1.97, "relaxation_energy_eV": 1.21, "mean_phonon_energy_meV": 68, "huang_rhys_factor": 17.9, "classical_barrier_to_nonradiative_capture_eV": 0.12, "emission_peak_if_radiative_eV": 0.76, "emission_width_at_300_K_eV": 0.73}}, "bader_charges": {"method": "Bader's partition of r²SCAN's density in our DFT code, on VASP's structures and spins, in units of e. They are usually much smaller than formal charges.", "by_the_cell's_charge": {"+2": {"guest": 2.0, "atom_that_it_replaces": 1.27, "nearest_neighbours": [{"element": "O", "count": 4, "mean_charge": -1.33, "in_the_perfect_crystal": -1.5}]}, "+1": {"guest": 1.79, "atom_that_it_replaces": 1.27, "nearest_neighbours": [{"element": "O", "count": 4, "mean_charge": -1.45, "in_the_perfect_crystal": -1.5}]}, "0": {"guest": 1.43, "atom_that_it_replaces": 1.27, "nearest_neighbours": [{"element": "O", "count": 4, "mean_charge": -1.52, "in_the_perfect_crystal": -1.5}]}}}, "second_code": {"method": "Our DFT code repeated the stable states in r²SCAN as single points on VASP's structures and spins, with its own PAW files and its own energies of the elements. It then searched each for a lower electronic state, with the spin free and the atoms held. The structures, the band edges, any change in a larger supercell and any hydrogen-like estimate are taken from the first calculation, so those aren't checked.", "levels_above_valence_band": {"(+2/+1)": {"VASP_eV": 1.97, "dft_eV": 2.02, "difference_as_percent_of_the_gap": 1.4}, "(+1/0)": {"VASP_eV": 3.54, "dft_eV": 3.6, "difference_as_percent_of_the_gap": 1.3}}, "formation_energy_from_the_elements_in_mid_gap": {"VASP_eV": -0.77, "dft_eV": -0.85, "difference_as_percent": -11.6}, "search_by_charge": {"+2": "It found no state more than 0.05 eV lower.", "+1": "It found no state more than 0.05 eV lower.", "0": "It found no state more than 0.05 eV lower."}}}, "HSE06": {"method": {"name": "HSE06 supercell at one k-point, with the atoms relaxed from where r²SCAN left them after a search in PBEsol, and also from where the other hybrid did, and corrected for its size, with r²SCAN's changes of energy in a larger supercell of 160 atoms", "program": "Our DFT code, after the semilocal runs in VASP 6.6.1, with our own scripts for the search, the relaxations and the size correction", "known_error": "As it's run here, against 45 measured levels of 3d metals on a site (19 in Si or Ge), this method was 0.18 eV off on average, or 16% of the gap (101% at worst), where guessing mid-gap is 24% off. Any that it didn't find in the gap (7) count as at its edge. That missed our pass mark, since it often mistook the change from one guest to another. As it's run here, 30 levels of 3d metals were 0.18 eV from measured ones on average, or 21% of their mean depth. Any that it didn't find in the gap (5) count as at its edge. The tests of the method as it's run here weren't blind: the calculation, and our rules for which values count, were refined after results on those cases had been seen, though nothing was fitted to them."}, "values": {"host_band_gap_eV": 3.87, "stable_charges": [2, 1, 0], "transition_levels": [{"charges": "+2/+1", "above_valence_band_eV": 1.68, "below_conduction_band_eV": 2.19}, {"charges": "+1/0", "above_valence_band_eV": 3.32, "below_conduction_band_eV": 0.55}], "capture_of_a_carrier": {"charge_before": 2, "captures": "electron", "zero_phonon_line_eV": 2.19, "relaxation_energy_eV": 1.42, "mean_phonon_energy_meV": 83, "huang_rhys_factor": 17.0, "classical_barrier_to_nonradiative_capture_eV": 0.11, "emission_peak_if_radiative_eV": null, "emission_width_at_300_K_eV": null}}}, "DD-RSH-CAM": {"method": {"name": "DD-RSH-CAM supercell at one k-point, with the atoms relaxed from where r²SCAN left them after a search in PBEsol, and corrected for its size, with r²SCAN's changes of energy in a larger supercell of 160 atoms", "program": "Our DFT code, after the semilocal runs in VASP 6.6.1, with our own scripts for the search, the relaxations and the size correction", "known_error": "As it's run here, against 42 measured levels of 3d metals on a site (19 in Si or Ge), this method was 0.23 eV off on average, or 19% of the gap (89% at worst), where guessing mid-gap is 24% off. Any that it didn't find in the gap (7) count as at its edge. That missed our pass mark, since it often mistook the change from one guest to another. It gave no value for 3 more. As it's run here, 27 levels of 3d metals were 0.44 eV from measured ones on average, or 51% of their mean depth. We count that as a miss. Any that it didn't find in the gap (7) count as at its edge. It gave no value for 3 more, which may be the harder ones. The tests of the method as it's run here weren't blind: the calculation, and our rules for which values count, were refined after results on those cases had been seen, though nothing was fitted to them."}, "values": {"host_band_gap_eV": 5.73, "stable_charges": [2, 1, 0], "transition_levels": [{"charges": "+2/+1", "above_valence_band_eV": 2.2, "below_conduction_band_eV": 3.53}, {"charges": "+1/0", "above_valence_band_eV": 4.37, "below_conduction_band_eV": 1.36}], "capture_of_a_carrier": {"charge_before": 2, "captures": "electron", "zero_phonon_line_eV": 3.53, "relaxation_energy_eV": 1.67, "mean_phonon_energy_meV": 90, "huang_rhys_factor": 18.6, "classical_barrier_to_nonradiative_capture_eV": 0.52, "emission_peak_if_radiative_eV": 1.86, "emission_width_at_300_K_eV": 0.94}}}}, "agreement": "The functionals r²SCAN, HSE06 and DD-RSH-CAM agree that this defect can turn positive (a donor level), and that it is stable at a charge of +2, +1 and 0. A level counts here however deep it is, and needn't dope the crystal. Further charges may be stable in r²SCAN. Of the levels that can be compared, (+1/0) differs most: r²SCAN, HSE06 and DD-RSH-CAM put it 91%, 86% and 76% of the way up their gaps, and differ by 15% of the gap. These results aren't independent: the hybrids start from r²SCAN's structures and spins, or from each other's, and try no other charge, and r²SCAN takes HSE06's band edges.", "formation_energy_from_the_elements_in_mid_gap": {"about": "The guest comes from its element at 0 K, and any atom that it replaces returns to its own, so no compound limits their chemical potentials. The Fermi level is in the middle of HSE06's gap, and each method has its own lowest charge there. The elements have r²SCAN's structures and magnetic orders in each method, but for weak moments and moves worth under 0.05 eV, and any change that r²SCAN found in a larger supercell is added in each. Unless it's noted otherwise, the r²SCAN and rev-vdW-DF2 values are VASP's, shifted by our DFT code's difference from it on single points in r²SCAN. The HSE06 value comes from the same code and supercells as its levels, with no dispersion forces. The rev-vdW-DF2 value comes from single points in VASP on r²SCAN's structures and spins, at each charge within 0.5 eV of the lowest in r²SCAN. HSE06's and rev-vdW-DF2's formation energies haven't been checked against measurements. The charge in mid-gap is +2 in r²SCAN, +1 in HSE06, +2 in rev-vdW-DF2. HSE06's value rests on elemental Cr, and a hybrid is poorly suited to a magnetic metal.", "r²SCAN": {"program": "VASP, shifted towards our DFT code", "charge": 2, "energy_eV": -0.85}, "HSE06": {"program": "our DFT code", "charge": 1, "energy_eV": -0.96, "by_charge_with_fermi_level_at_valence_band_top_eV": {"+2": -4.57, "+1": -2.9, "0": 0.42}}, "rev-vdW-DF2": {"program": "VASP, shifted towards our DFT code", "charge": 2, "energy_eV": -0.7}, "agreement": {"on_the_sign": "they agree", "spread_eV": 0.26, "spread_as_percent_of_the_mean_size": 31}}, "explaining_quantities": {"about": "These are for the first supercell, and the charges that came out stable, except those whose energy is only an estimate. Each functional relaxes from the last one's structure, and stops once it's predicted to gain under 8 meV more (16 in r²SCAN, after its first step), so distances may be a few hundredths of an Å off its own minimum, or still the last one's. One k-point can split bonds that should be equal, by as much as 6% for a soft centre in a narrow gap, and so a splitting of that size doesn't show a real distortion. A guest's move off its site may be false too. Orbitals are Kohn–Sham ones at the supercell's one k-point, which misses the band edges, and count from that functional's own valence-band top with no correction for the cell's charge, so they aren't transition levels. The nearest atoms needn't all be bonded.", "host_band_edges_on_r²SCAN's_structure_with_the_mean_potentials_aligned": {"r²SCAN": {"valence_band_top_eV": 0.0, "conduction_band_bottom_eV": 2.66}, "HSE06": {"valence_band_top_eV": -0.92, "conduction_band_bottom_eV": 2.95}}, "host_static_permittivity_in_r²SCAN_principal_values": [6.5, 6.9, 7.7], "r²SCAN": {"moments_and_shares": "within VASP's atomic spheres", "nearest_atoms_of_the_replaced_atom_Å": {"O": [1.97, 1.98, 1.98, 1.99]}, "by_charge": {"+2": {"no_atom_moved_in_this_functional": true, "nearest_atoms_Å": {"O": [1.8, 1.8, 1.8, 1.82]}, "guest_off_its_site_Å": 0.03, "largest_move_of_a_host_atom_Å": 0.2, "the_cell's_moment_μB": 2, "moment_on_the_guest_μB": 1.79, "highest_filled_orbital": {"eV": -0.09, "percent_on_the_guest": 55}, "lowest_empty_orbital": {"eV": 2.09, "percent_on_the_guest": 73}}, "+1": {"nearest_atoms_Å": {"O": [1.91, 1.91, 1.91, 1.93]}, "guest_off_its_site_Å": 0.09, "largest_move_of_a_host_atom_Å": 0.16, "the_cell's_moment_μB": 3, "moment_on_the_guest_μB": 2.56, "highest_filled_orbital": {"eV": 1.48, "percent_on_the_guest": 72}, "lowest_empty_orbital": {"eV": 2.84, "percent_on_the_guest": 78}}, "0": {"nearest_atoms_Å": {"O": [1.98, 1.99, 2.0, 2.17]}, "guest_off_its_site_Å": 0.19, "largest_move_of_a_host_atom_Å": 0.12, "the_cell's_moment_μB": 4, "moment_on_the_guest_μB": 3.22, "highest_filled_orbital": {"eV": 2.86, "percent_on_the_guest": 76}, "lowest_empty_orbital": {"eV": 3.55, "percent_on_the_guest": 1}}}}, "HSE06": {"moments_and_shares": "Hirshfeld's and Voronoi's, in our DFT code", "nearest_atoms_of_the_replaced_atom_Å": {"O": [1.97, 1.98, 1.98, 1.99]}, "by_charge": {"+2": {"nearest_atoms_Å": {"O": [1.78, 1.78, 1.78, 1.79]}, "guest_off_its_site_Å": 0.02, "largest_move_of_a_host_atom_Å": 0.21, "the_cell's_moment_μB": 2, "moment_on_the_guest_μB": 1.81, "highest_filled_orbital": {"eV": -0.17, "percent_on_the_guest": 0}, "lowest_empty_orbital": {"eV": 3.8, "percent_on_the_guest": 60}}, "+1": {"nearest_atoms_Å": {"O": [1.88, 1.89, 1.89, 1.93]}, "guest_off_its_site_Å": 0.07, "largest_move_of_a_host_atom_Å": 0.18, "the_cell's_moment_μB": 3, "moment_on_the_guest_μB": 2.69, "highest_filled_orbital": {"eV": 1.25, "percent_on_the_guest": 58}, "lowest_empty_orbital": {"eV": 4.58, "percent_on_the_guest": 39}}, "0": {"nearest_atoms_Å": {"O": [2.0, 2.0, 2.02, 2.18]}, "guest_off_its_site_Å": 0.13, "largest_move_of_a_host_atom_Å": 0.1, "the_cell's_moment_μB": 4, "moment_on_the_guest_μB": 3.56, "highest_filled_orbital": {"eV": 2.64, "percent_on_the_guest": 71}, "lowest_empty_orbital": {"eV": 4.77, "percent_on_the_guest": 2}}}}, "DD-RSH-CAM": {"moments_and_shares": "Hirshfeld's and Voronoi's, in our DFT code", "nearest_atoms_of_the_replaced_atom_Å": {"O": [1.98, 1.98, 1.98, 1.99]}, "by_charge": {"+2": {"nearest_atoms_Å": {"O": [1.77, 1.77, 1.77, 1.78]}, "guest_off_its_site_Å": 0.01, "largest_move_of_a_host_atom_Å": 0.22, "the_cell's_moment_μB": 2, "moment_on_the_guest_μB": 1.88, "highest_filled_orbital": {"eV": -0.21, "percent_on_the_guest": 0}, "lowest_empty_orbital": {"eV": 6.06, "percent_on_the_guest": 51}}, "+1": {"nearest_atoms_Å": {"O": [1.89, 1.89, 1.89, 1.94]}, "guest_off_its_site_Å": 0.07, "largest_move_of_a_host_atom_Å": 0.17, "the_cell's_moment_μB": 3, "moment_on_the_guest_μB": 2.74, "highest_filled_orbital": {"eV": 0.26, "percent_on_the_guest": 38}, "lowest_empty_orbital": {"eV": 6.53, "percent_on_the_guest": 3}}, "0": {"nearest_atoms_Å": {"O": [2.01, 2.01, 2.06, 2.17]}, "guest_off_its_site_Å": 0.1, "largest_move_of_a_host_atom_Å": 0.09, "the_cell's_moment_μB": 4, "moment_on_the_guest_μB": 3.65, "highest_filled_orbital": {"eV": 2.03, "percent_on_the_guest": 64}, "lowest_empty_orbital": {"eV": 6.65, "percent_on_the_guest": 2}}}}}, "structure": {"host": {"relaxed_in": "r²SCAN", "relaxed_by": "our DFT code", "cell": {"a": 3.265, "b": 5.614, "c": 5.153}, "sites": [["Mg", "2a", 0, 0.1706, 0], ["Zn", "2b", 0.5, 0.333, 0.5002], ["O", "2a", 0, 0.1638, 0.6163], ["O", "2b", 0.5, 0.3324, 0.1146]], "starting_structure": "an ordered model of a disordered alloy, made by putting other elements into a structure from the Materials Project or the Crystallography Open Database and relaxing it with the learned potential PET-OMat"}, "defect_in_r²SCAN": {"supercell_vectors_Å": [[-6.529, 5.614, 5.153], [-6.529, 5.614, -5.153], [-6.529, -5.614, 5.153]], "the_16_nearest_atoms_from_the_guest_by_charge_Å": {"+2": [["O", -1.49, -0.86, 0.52], ["O", 1.49, -0.86, 0.52], ["O", 0.0, 1.73, 0.5], ["O", 0.0, -0.01, -1.82], ["O", 0.0, 0.0, 3.09], ["Mg", -1.64, -0.91, 2.6], ["Mg", 1.65, -0.91, 2.6], ["Mg", -1.66, -0.92, -2.63], ["Mg", 1.66, -0.92, -2.63], ["Zn", 0.0, 1.9, 2.63], ["Mg", -1.67, 2.82, -0.03], ["Mg", 1.67, 2.82, -0.03], ["Zn", 0.0, 1.96, -2.64], ["Mg", -1.63, -2.86, -0.04], ["Mg", 1.63, -2.86, -0.04], ["Zn", -3.35, 0.05, -0.06]], "+1": [["O", -1.55, -1.0, 0.49], ["O", 1.55, -1.01, 0.49], ["O", 0.0, -0.04, -1.91], ["O", 0.0, 1.88, 0.45], ["O", 0.0, -0.04, 3.0], ["Zn", 0.0, 1.87, 2.51], ["Mg", -1.64, -0.98, 2.51], ["Mg", 1.64, -0.98, 2.51], ["Zn", 0.0, 1.87, -2.65], ["Mg", 1.66, 2.8, -0.1], ["Mg", -1.67, 2.8, -0.1], ["Mg", 1.63, -0.96, -2.66], ["Mg", -1.63, -0.96, -2.66], ["Zn", 3.28, -0.04, -0.09], ["Zn", -3.28, -0.04, -0.09], ["Mg", -1.63, -2.91, -0.1]], "0": [["O", -1.64, -1.04, 0.43], ["O", 1.64, -1.04, 0.43], ["O", 0.0, 1.96, 0.37], ["O", 0.0, -0.02, -2.17], ["O", 0.0, -0.04, 2.99], ["Zn", 0.0, 1.85, 2.39], ["Mg", -1.63, -0.96, 2.41], ["Mg", 1.63, -0.96, 2.41], ["Mg", -1.65, 2.8, -0.21], ["Mg", 1.65, 2.8, -0.21], ["Zn", -3.26, -0.04, -0.19], ["Zn", 3.26, -0.04, -0.19], ["Zn", 0.0, 1.85, -2.76], ["Mg", -1.63, -2.89, -0.2], ["Mg", 1.63, -2.89, -0.2], ["Mg", -1.62, -0.94, -2.75]]}}}, "notes": {"on all the methods": ["Charges from +4 to −2 were calculated, in a supercell of 64 atoms whose images lie 10.0 Å apart. There, at one mean-value k-point, away from Γ, VASP relaxed 77 defect structures with PBEsol, and then, with r²SCAN, the best at each charge that the defect held. A relaxation stops, often at its first step in the second functional, once it is predicted to gain under 4 meV more in the first or 8 meV in the second (16 after its first step), and that gain is counted. One that runs out of steps may have up to 50 meV left. The size correction (after Kumagai and Oba) uses a static permittivity of 6.5 to 7.7 by axis. Of the structures in PBEsol, 32 began from random distortions, at charges of +3, +2, +1 and 0. Where PBEsol left other forms near the best there, the lowest few were relaxed in r²SCAN too. That stage found no clearly lower state that is counted.", "Only the nearest neighbours are listed, so longer bonds may be left out.", "Every value leaves out spin–orbit coupling, which in r²SCAN hardly changes the host's gap.", "The host was relaxed with its symmetry kept. On a coarser k-mesh that both codes took, VASP's gap with the supercell's PAW files differs from our DFT code's in HSE06 by −0.040 eV (−1.0%), and in DD-RSH-CAM by −0.059 eV (−1.0%). The conduction-band bottom is set by our DFT code's gap, so depths below it from VASP's cells would change by as much against VASP's own.", "DD-RSH-CAM's share of exact exchange comes from the electronic permittivity in r²SCAN, and wasn't made self-consistent. Fitted to the screening in the random-phase approximation on r²SCAN's bands, its inverse range is 1.39 Å⁻¹.", "The search can still miss a lower structure. In 91 settled defects of a random sample, twelve further random starting structures at each charge that they held lowered the least energy at some Fermi level by over 0.1 eV in 11, in r²SCAN's first supercell. The median of those falls was 0.4 eV (17% of the gap), and the largest 1.9 eV. Counting unstable charges too, 27 of 424 states fell by over 0.1 eV. This record's values include no such further random structures.", "To scale any error here, 0.1 eV is 2.6% of this crystal's gap in HSE06. The tests and other runs of ours that the methods' notes cite mostly used earlier builds of the programs."], "on r²SCAN": ["Aligned by the mean electrostatic potential, HSE06's valence-band top lies 0.92 eV below r²SCAN's, and its conduction-band bottom 0.29 eV above r²SCAN's, whose gap is 2.66 eV with the supercell's settings. Unless it is said below, a deep level stays put while those edges move, so its depth changes by that edge's shift.", "With r²SCAN, VASP also relaxed the states that are stable or nearly so in a larger supercell, of 160 atoms whose images lie 13.1 Å apart, and corrected them likewise. That changed their energies by −0.06 eV at +2, −0.02 eV at +1 and +0.01 eV at 0. One more state was run in that cell, but at a charge of +3, not every run there finished and came to rest, so its energy is less sure. The results include those changes, while the structures and the relaxation that follows a capture are the first cell's. Any other charge takes the change of the nearest one that was repeated. Counting from the valence-band top, the first cell alone gave (+2/+1) at 1.93 eV; (+1/0) at 3.52 eV.", "At a charge of +2, with two unpaired electrons and 96% of the atoms' spin on one Cr, it has 4 O at 1.80 Å, where Zn had 4 O at 1.98 Å. At a charge of +1, with three unpaired electrons and 95% of the atoms' spin on one Cr, it has 4 O at 1.91 Å, where Zn had 4 O at 1.98 Å. At a charge of 0, with four unpaired electrons and 95% of the atoms' spin on one Cr, it has 4 O at 1.98 to 2.17 Å, where Zn had 4 O at 1.98 Å.", "These energies put the crystal 51 meV per atom above its competing phases of other formulas, so it is taken as level with them, which narrows the chemical potentials' range or fixes them.", "At a charge of +1 the defect can capture a hole from the valence-band top, which frees 1.97 eV. The atoms then move, by 1.8 amu^½ Å in mass-weighted distance, and give 1.21 eV to phonons, so the emission peaks at 0.76 eV. Of that relaxation, 0.31 eV is the correction for the cell's size, mostly for the ions' polarisation beyond it. The motion and its forces are only those within the cell. By the forces that set off that motion, the phonons' mean energy is 68 meV, and so the Huang–Rhys factor is 18. That makes the band 0.68 eV wide at half its height in the cold, and 0.73 eV at 300 K. The two states' parabolas cross 0.12 eV up, which is the classical barrier to capture without light. Any error in HSE06's gap passes into these energies. Stiff modes rule the phonons' mean energy, so the Huang–Rhys factor is a lower bound. This isn't the light of a transition within Cr's own d or f shells, which wasn't calculated. In our tests of an earlier version of this method in GaN, emission peaks were 0.15 to 0.9 eV too low, or 4 to 26% of its gap.", "Where Cr has a partly filled d or f shell, its levels are less sure, since r²SCAN misplaces such a shell. At a charge of +4 a state with two unpaired electrons lay lowest in PBEsol, but had some of its charge in a band. So the one that was kept, with no unpaired electrons, may be an excited state, and that charge more stable than it seems.", "No formation energy is given at a charge of +4, where the spin that lay lowest in PBEsol had some of its charge in a band, so that the one that was kept may be an excited state.", "O₂ is taken as no richer than at 1000 K and 1 bar, and all else is at 0 K. With the Fermi level less than 1.63 eV above the valence-band top its energy is below zero, so it would form until it had pushed the Fermi level back. No growth is in equilibrium with so unstable a crystal. ", "At a charge of −1, where it isn't stable, the last carriers may be the band's own, which only so small a cell holds near the defect. The size correction reaches 3.1 eV in the first supercell, so the energy at a charge of +3 and +2 is less sure. HSE06 often makes so wide a gap too narrow, by a few tenths of an eV or, in the widest, by over 2 eV, so levels may lie further from one edge or both than is given, and one just inside the true gap may be missed. The edges' error also passes into the formation energies of charged states, and of those with a shallow or localised carrier.", "The chemical potentials rest on energies at 0 K in r²SCAN, by our DFT code, of the elements, the host and any competing phases, each relaxed within its symmetry and searched for lower magnetic states in small cells. Those phases were picked from lists of known and predicted crystals by earlier calculations and learned potentials' estimates, so one may have been missed. Unmeasured cells that seem to be only the host with a little of the guest weren't counted."], "on HSE06": ["Our DFT code then relaxed the perfect cell and eight of the defect's structures in HSE06, on the same lattice. The perfect cell's atoms moved by up to 0.01 Å, which gained 0.01 eV, and the defect's structures were given the same moves beforehand. The valence-band top and the gap of 3.87 eV are HSE06's by our DFT code for the crystal's own cell, whose atoms were relaxed likewise, but on a k-mesh and with its symmetry kept. That hardly changed the gap.", "At each structure's end our DFT code searched for a lower electronic state, with the net spin free. The atoms were held in that search, so it can miss a state that is lower only once they have moved. For the states that count it found none more than 0.03 eV lower.", "At a charge of +4 the defect was also relaxed from the structure and spin that it has in DD-RSH-CAM, which gave no clearly lower state that it holds tightly.", "With r²SCAN, VASP also relaxed the states that are stable or nearly so in a larger supercell, of 160 atoms whose images lie 13.1 Å apart, and corrected them likewise. That changed their energies by −0.06 eV at +2, −0.02 eV at +1 and +0.01 eV at 0. One more state was run in that cell, but at a charge of +3, not every run there finished and came to rest, so its energy is less sure. HSE06 wasn't run in that cell, and its energies at those charges are given the same changes. Any other charge takes the change of the nearest one that was repeated.", "As the Fermi level rises through the gap, the defect's charge goes from +2 to +1, then 0. (+2/+1) lies 1.68 eV above the valence-band top and 2.19 eV below the conduction-band bottom. (+1/0) lies 3.32 eV above the valence-band top and 0.55 eV below the conduction-band bottom. No negative state was found to be stable in the gap.", "Counting from the valence-band top, the study from r²SCAN's energies, in the same gap, has (+2/+1) at 1.97 eV; (+1/0) at 3.54 eV.", "At a charge of +2, with two unpaired electrons and 90% of the atoms' spin on one Cr, it has 4 O at 1.78 Å, where Zn had 4 O at 1.98 Å. At a charge of +1, with three unpaired electrons and 90% of the atoms' spin on one Cr, it has 4 O at 1.88 to 1.93 Å, where Zn had 4 O at 1.98 Å. At a charge of 0, with four unpaired electrons and 89% of the atoms' spin on one Cr, it has 4 O at 2.00 to 2.18 Å, where Zn had 4 O at 1.98 Å.", "In HSE06 some of the charge is in a band at a charge of −1, so that state is left out.", "The defect's own relaxation in HSE06 gained 0.12 eV at +4, 0.04 eV at +3, 0.03 eV at +2, 0.02 eV at +1 and 0.04 eV at 0.", "At a charge of +2 the defect can capture an electron from the conduction-band bottom, which frees 2.19 eV. The atoms then move, by 2.0 amu^½ Å in mass-weighted distance, and give 1.42 eV to phonons, so the emission peaks at 0.77 eV. Of that relaxation, 0.34 eV is the correction for the cell's size, mostly for the ions' polarisation beyond it. The motion and its forces are only those within the cell. By the forces that set off that motion, the phonons' mean energy is 83 meV, and so the Huang–Rhys factor is 17. That makes the band 0.81 eV wide at half its height in the cold, and 0.84 eV at 300 K. The two states' parabolas cross 0.11 eV up, which is the classical barrier to capture without light. Any error in HSE06's gap passes into these energies. Stiff modes rule the phonons' mean energy, so the Huang–Rhys factor is a lower bound. This isn't the light of a transition within Cr's own d or f shells, which wasn't calculated. By these energies so much of what the capture frees goes to phonons that it would hardly give light, so its peak and width are only for information. This hybrid's light, as it's calculated here, wasn't checked against measurement.", "Where Cr has a partly filled d or f shell, its levels are less sure, since its starting structures and spins come from semilocal functionals, and a hybrid too can misplace such a shell.", "HSE06 often makes so wide a gap too narrow, by a few tenths of an eV or, in the widest, by over 2 eV, so levels may lie further from one edge or both than is given, and one just inside the true gap may be missed."], "on DD-RSH-CAM": ["Our DFT code then relaxed the perfect cell and seven of the defect's structures in DD-RSH-CAM, on the same lattice. The perfect cell's atoms moved by up to 0.01 Å, which gained 0.01 eV, and the defect's structures were given the same moves beforehand. The valence-band top and the gap of 5.73 eV are DD-RSH-CAM's by our DFT code for the crystal's own cell, whose atoms were relaxed likewise, but on a k-mesh and with its symmetry kept. That widened the gap by 0.01 eV. DD-RSH-CAM's share of exact exchange falls from 100% at short range to 30% at long range, which is the inverse of the crystal's electronic permittivity, and is half way between at 0.3 Å.", "At each structure's end our DFT code searched for a lower electronic state, with the net spin free. The atoms were held in that search, so it can miss a state that is lower only once they have moved. For the states that count it found none more than 0.03 eV lower.", "With r²SCAN, VASP also relaxed the states that are stable or nearly so in a larger supercell, of 160 atoms whose images lie 13.1 Å apart, and corrected them likewise. That changed their energies by −0.06 eV at +2, −0.02 eV at +1 and +0.01 eV at 0. One more state was run in that cell, but at a charge of +3, not every run there finished and came to rest, so its energy is less sure. DD-RSH-CAM wasn't run in that cell, and its energies at those charges are given the same changes. Any other charge takes the change of the nearest one that was repeated.", "As the Fermi level rises through the gap, the defect's charge goes from +2 to +1, then 0. (+2/+1) lies 2.20 eV above the valence-band top and 3.53 eV below the conduction-band bottom. (+1/0) lies 4.37 eV above the valence-band top and 1.36 eV below the conduction-band bottom. No negative state was found to be stable in the gap.", "Counting from the valence-band top, the study from r²SCAN's energies, in HSE06's gap of 3.9 eV, has (+2/+1) at 1.97 eV; (+1/0) at 3.54 eV. That puts (+2/+1) 1.90 eV and (+1/0) 0.32 eV below HSE06's conduction-band bottom.", "At a charge of +2, with two unpaired electrons and 94% of the atoms' spin on one Cr, it has 4 O at 1.77 Å, where Zn had 4 O at 1.98 Å. At a charge of +1, with three unpaired electrons and 91% of the atoms' spin on one Cr, it has 4 O at 1.89 to 1.94 Å, where Zn had 4 O at 1.98 Å. At a charge of 0, with four unpaired electrons and 91% of the atoms' spin on one Cr, it has 4 O at 2.01 to 2.17 Å, where Zn had 4 O at 1.98 Å.", "In DD-RSH-CAM some of the charge is in a band at a charge of −1, so that state is left out.", "The defect's own relaxation in DD-RSH-CAM gained 0.99 eV at +4, 0.18 eV at +3, 0.10 eV at +2, 0.02 eV at +1 and 0.08 eV at 0.", "At a charge of +2 the defect can capture an electron from the conduction-band bottom, which frees 3.53 eV. The atoms then move, by 2.0 amu^½ Å in mass-weighted distance, and give 1.67 eV to phonons, so the emission peaks at 1.86 eV. Of that relaxation, 0.34 eV is the correction for the cell's size, mostly for the ions' polarisation beyond it. The motion and its forces are only those within the cell. By the forces that set off that motion, the phonons' mean energy is 90 meV, and so the Huang–Rhys factor is 19. That makes the band 0.91 eV wide at half its height in the cold, and 0.94 eV at 300 K. The two states' parabolas cross 0.52 eV up, which is the classical barrier to capture without light. Any error in DD-RSH-CAM's gap passes into these energies. Stiff modes rule the phonons' mean energy, so the Huang–Rhys factor is a lower bound. This isn't the light of a transition within Cr's own d or f shells, which wasn't calculated. This hybrid's light, as it's calculated here, wasn't checked against measurement.", "Where Cr has a partly filled d or f shell, its levels are less sure, since its starting structures and spins come from semilocal functionals, and a hybrid too can misplace such a shell.", "In our tests on oxides of Zn, Cd or main-group metals, DD-RSH-CAM's gap was usually wider than the measured one, in nine of them by 0.7 eV on average. So this gap may be too wide, and levels may lie nearer one edge or both than is given."]}, "run_times": ["HSE06 single point, with a search for lower states, in our DFT code, 2 runs (64 atoms): 159 to 501 s each on 8 vCPUs (AMD EPYC).", "HSE06 relaxation, with a search for lower states, in our DFT code, 9 runs (64 atoms): 133 to 1,760 s each on 8 vCPUs (AMD EPYC, Intel Xeon).", "HSE06 band edges of the host in our DFT code (8 atoms): 12 s on 16 vCPUs (AMD EPYC).", "HSE06 relaxation of the host's own cell in our DFT code (8 atoms): 16 s on 8 vCPUs (AMD EPYC).", "HSE06 band edges of the host in our DFT code (8 atoms): 24 s on 8 vCPUs (AMD EPYC).", "DD-RSH-CAM single point, with a search for lower states, in our DFT code, 2 runs (64 atoms): 240 to 1,162 s each on 8 vCPUs (AMD EPYC).", "DD-RSH-CAM relaxation, with a search for lower states, in our DFT code, 9 runs (64 atoms): 191 to 7,136 s each on 8 vCPUs (AMD EPYC, Intel Xeon).", "DD-RSH-CAM band edges of the host in our DFT code (8 atoms): 14 s on 16 vCPUs (AMD EPYC).", "DD-RSH-CAM relaxation of the host's own cell in our DFT code (8 atoms): 81 s on 8 vCPUs (Intel Xeon).", "DD-RSH-CAM band edges of the host in our DFT code (8 atoms): 54 s on 8 vCPUs (Intel Xeon).", "HSE06 single point of a reference in our DFT code, 2 runs (2 atoms): 28 to 29 s each on 8 vCPUs (AMD EPYC).", "r²SCAN single point, with a search for lower states, in our DFT code, 4 runs (64 atoms): 29 to 329 s each on 8 vCPUs (AMD EPYC, Intel Xeon).", "r²SCAN single point of a reference in our DFT code, 2 runs (2 atoms): 6 to 8 s each on 8 vCPUs (AMD EPYC)."]}